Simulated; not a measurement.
{"formula": "GaPO4", "space_group": "P3_121", "property": "point defect", "of": {"defect": "Mg on Ga's site"}, "method": {"name": "DD-RSH-CAM supercell at one k-point, with the atoms held where r²SCAN left them after a search in PBEsol, and corrected for its size", "program": "VASP 6.6.1, with our DFT code for the band gap and the permittivities, and pydefect 0.10.1 for the correction", "known_error": "Four deep acceptors' levels were 0.4 to 1.2 eV deeper than measured."}, "notes": ["Charges from +3 to −1 were calculated, in a supercell of 72 atoms whose images lie 9.8 Å apart. There, at one mean-value k-point, away from Γ, VASP relaxed 15 defect structures with PBEsol, and then, with r²SCAN, the best at each charge that the defect held. A relaxation stops, often at its first step in the second functional, once it is predicted to gain under 4 meV more in the first or 8 meV in the second, and that gain is counted. One that runs out of steps may have up to 50 meV left. The size correction (after Kumagai and Oba) uses a static permittivity of 5.5 to 5.6 by axis.", "Only the nearest neighbours are listed, so longer bonds may be left out.", "In our tests on nine oxides of Zn, Cd or main-group metals, DD-RSH-CAM's gap was always wider than the measured one, by 0.7 eV on average. So this gap may be too wide, and levels may lie nearer one edge or both than is given.", "The remaining notes are on the crystal's structure and ground state.", "The gap in r²SCAN is typically 20 to 30% too narrow, by our tests."], "caution": "Some of these results are doubtful; see the notes after them.", "values": {"host_band_gap_eV": 9.53, "stable_charges": [0, -1], "further_charges_may_be_stable": true, "transition_levels": [{"charges": "0/-1", "above_valence_band_eV": 3.11, "below_conduction_band_eV": 6.42}]}, "structure": {"cell": {"a": 4.904, "c": 11.082}, "sites": [["Ga", "3a", 0.4561, 0, "1/3"], ["P", "3b", 0.4559, 0, "5/6"], ["O", "6c", 0.0886, 0.6808, 0.2746], ["O", "6c", 0.1343, 0.7259, 0.7951]], "relaxed_in": "r²SCAN", "starting_structure": "a measured one from the Crystallography Open Database"}, "ground_state": {"method": "r²SCAN", "program": "our DFT code", "energy_above_hull_meV_per_atom": 0, "magnetic_order": "none"}, "notes_on_the_results": {"notes": ["VASP then ran DD-RSH-CAM on three of the defect's structures and on the perfect cell, with the atoms held. Those are the states that were stable in r²SCAN or might become so, and the hybrid hasn't tested any other charge. The valence-band top is the perfect cell's highest level, moved by r²SCAN's step from its k-point to the true top, and the gap of 9.5 eV is DD-RSH-CAM's by our DFT code. DD-RSH-CAM's share of exact exchange falls from 100% at short range to 38% at long range, which is the inverse of the crystal's electronic permittivity, and is half way between at 0.3 Å.", "As the Fermi level rises through the gap, the defect's charge goes from 0 to −1. (0/−1) lies 3.11 eV above the valence-band top and 6.42 eV below the conduction-band bottom. No positive state was found to be stable in the gap (but no starting structure put a second hole into the first one's distortion).", "Counting from the valence-band top, the study from r²SCAN's energies, in HSE06's gap of 6.7 eV, has (0/−1) at 2.24 eV. That puts (0/−1) 4.44 eV below HSE06's conduction-band bottom. That study's energy at a charge of 0 isn't plain r²SCAN's, whose self-interaction tends to spread a carrier. The trapped hole's energy is taken from its orbital, as calculated in the same structure without that carrier.", "At a charge of −1, it has 4 O at 1.91 Å, where Ga had 4 O at 1.82 Å. At a charge of 0, with one unpaired electron and 82% of the atoms' spin on one O, it has 4 O at 1.88 to 2.04 Å, where Ga had 4 O at 1.82 Å.", "At a charge of 0, DD-RSH-CAM leaves a force of 1.9 eV/Å, net of any in the perfect cell, on an atom, so that state might gain up to some tenths of an eV by relaxing. With self-interaction taken out, the study in r²SCAN traps a hole 2.24 eV from the valence-band top, at a charge of 0. Methods can differ by half an eV or more on such a carrier, even on one structure."]}, "run_times": {"this_property": ["Our DFT code, r²SCAN DFPT permittivity and Born charges with their ground state (18 atoms, 50 k-points, further k-points of its own for the field's response): 11 s on 16 vCPUs (AMD EPYC).", "Our DFT code, RPA@r²SCAN dielectric matrix at one q-point with its ground state (18 atoms, 4 k-points, 963 empty bands, 150 eV screening cutoff): 18 s on 16 vCPUs (AMD EPYC).", "Our DFT code, DD-RSH-CAM single point (18 atoms, 36 k-points): 37 s on 16 vCPUs (AMD EPYC).", "Our DFT code, DD-RSH-CAM's screened stand-in single point with band energies (18 atoms, 36 k-points, bands at 1 k-point): 51 s on 16 vCPUs (AMD EPYC).", "Our DFT code, r²SCAN single point (18 atoms, 50 k-points): 16 s on 4 vCPUs (Intel Xeon).", "Our DFT code, HSE06 single point with band energies (18 atoms, 36 k-points, bands at 1 k-point): 44 s on 16 vCPUs (AMD EPYC).", "Our DFT code, r²SCAN single point with band energies (18 atoms, 108 k-points, bands at 4 k-points): 16 s on 4 vCPUs (AMD EPYC).", "Our DFT code, r²SCAN DFPT Γ-point phonons, permittivity and Born charges with their ground state (18 atoms, 50 k-points, further k-points of its own for the field's response): 2.3 min on 4 vCPUs (Intel Xeon Platinum 8259CL).", "pydefect, finite-size charge corrections, 25 runs: 2 to 3 s each on 4 vCPUs, summing to 55 s.", "Its runs, timed or not, include those on the perfect crystal, and the semilocal search for the defect's structures."]}}